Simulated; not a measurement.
{"formula": "TiZn2Al5", "space_group": "C2/m", "property": "relaxed structure and formation energy", "method": {"name": "r²SCAN", "program": "dft", "known_error": "On alloys and other crystals with few anions or none in our tests, it missed measured formation enthalpies by 0.05 eV per atom and volumes by 1.5% on average. Its competing phases and elements may have used any of our builds. Put on one zero, their energies agreed within 0.13 meV per atom in nine of ten, but about one magnetic run in fifty ended in another state."}, "notes": ["A learned potential took the relaxation's first steps, and DFT finished it. No distortion of lower symmetry was looked for, except any that an order of spins or orbitals brings, so the crystal may be unstable against one.", "The hull is built from a list of measured and predicted phases of these elements, in the same method. Most of those were relaxed by a learned potential and then loosely by DFT, which in a few left the potential's cell as it was.", "In our tests the cohesive energies of 22 transition metals missed by 0.4 eV per atom on average, and a compound carries its elements' errors in proportion.", "The states at the Fermi level are averaged over about 0.1 eV.", "A label such as Al1 counts that element's sites, in the structure's order.", "The formation energy is relative to ω-Ti (lower in r²SCAN than its usual form), hcp Zn and fcc Al.", "Our list of phases has no other structure of this formula, so none was compared."], "values": {"formation_energy_eV_per_atom": -0.16, "energy_above_hull_meV_per_atom": 60, "cohesive_energy_eV_per_atom": 3.36, "band_gap_eV": 0.0, "states_at_fermi_level_per_eV_per_atom": 0.3, "unenhanced_sommerfeld_coefficient_mJ_per_K2_per_mol_of_atoms": 0.71, "density_g_per_cm3": 4.11, "volume_Å3_per_atom": 15.84, "magnetic_order": "none", "dimensions_of_bonding": 3, "is_polar": false, "nearest_neighbours_Å": {"Zn–Al": 2.56, "Ti–Al": 2.75}, "neighbours": {"Ti": "12 Al (4 at 2.75, 6 at 2.82 and 2 at 2.86 Å) [cuboctahedron]", "Zn": "7 Al at 2.56 to 3.09 Å and 4 Zn (2 at 2.58 and 2 at 2.97 Å)", "Al1": "4 Ti at 2.75 Å and 8 Al (2 at 2.80, 4 at 2.83 and 2 at 2.85 Å) [cuboctahedron]", "Al2": "3 Zn (1 at 2.67 and 2 at 2.78 Å), 6 Al (2 at 2.74, 2 at 2.75 and 2 at 2.83 Å) and 2 Ti at 2.82 and 2.86 Å", "Al3": "4 Zn (1 at 2.56, 1 at 3.03 and 2 at 3.09 Å), 6 Al at 2.74 to 2.85 Å and 2 Ti at 2.82 Å [cuboctahedron]"}, "shortest_distances_of_other_pairs_Å": {"Ti–Ti": 3.86}, "lowest_mixture_of_other_formulas": [{"formula": "TiAl3", "space_group": "I4/mmm", "share_of_atoms": 0.5, "formation_energy_eV_per_atom": -0.44}, {"formula": "Al", "share_of_atoms": 0.25}, {"formula": "Zn", "share_of_atoms": 0.25}], "energy_above_that_mixture_meV_per_atom": 60}, "structure": {"cell": {"a": 16.92, "b": 3.865, "c": 3.9, "beta": 96.3}, "sites": [["Ti", "2a", 0, 0, 0], ["Zn", "4i", 0.2602, 0, 0.2899], ["Al", "2d", 0, 0.5, 0.5], ["Al", "4i", 0.1226, 0, 0.5649], ["Al", "4i", 0.3783, 0, 0.9335]], "relaxed_in": "r²SCAN", "before_relaxation": {"source": "a calculated one from the Alexandria database", "space_group": "C2/m", "cell": {"a": 17.008, "b": 3.89, "c": 3.943, "beta": 96.11}, "sites": [["Ti", "2a", 0, 0, 0], ["Zn", "4i", 0.2576, 0, 0.2779], ["Al", "2d", 0, 0.5, 0.5], ["Al", "4i", 0.1219, 0, 0.5643], ["Al", "4i", 0.3792, 0, 0.9344]]}}, "notes_on_the_results": {"notes": ["No lower state came from starting with parallel or opposed spins."]}, "run_times": {"relaxation_and_ground_state": ["The learned potential PET-MAD, first guess at the structure, which DFT may not use (8 atoms): 9 s on 4 vCPUs (AMD EPYC).", "r²SCAN single point, 8 runs (8 atoms): from 7 s (72 k-points, spin-polarised) to 15 s (270 k-points, spin-polarised, light settings) on 4 vCPUs (AMD EPYC), summing to 85 s.", "r²SCAN single point, 5 runs: from 7 s (8 atoms, 800 k-points) to 12 s (16 atoms, 192 k-points, spin-polarised, light settings) on 16 vCPUs, summing to 47 s.", "r²SCAN relaxation, 2 runs (8 atoms): 10 s (320 k-points, 7 steps) and 13 s (800 k-points, 5 steps) on 16 vCPUs (AMD EPYC).", "r²SCAN single point with band energies (8 atoms, 360 k-points, bands at 477 k-points): 9 s on 16 vCPUs (Intel Xeon).", "Together these used 27 vCPU-minutes."]}}